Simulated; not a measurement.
{"formula": "Ba2Zn4Ga3Si", "space_group": "P-4m2", "property": "relaxed structure and formation energy", "method": {"name": "r²SCAN", "program": "dft", "known_error": "On alloys and other crystals with few anions or none in our tests, it missed measured formation enthalpies by 0.05 eV per atom and volumes by 1.5% on average. Its competing phases and elements may have used any of our builds. Put on one zero, their energies agreed within 0.13 meV per atom in nine of ten, but about one magnetic run in fifty ended in another state."}, "notes": ["A learned potential took the relaxation's first steps, and DFT finished it. No distortion of lower symmetry was looked for, except any that an order of spins or orbitals brings, so the crystal may be unstable against one.", "The hull is built from a list of measured and predicted phases of these elements, in the same method. Most of those were relaxed by a learned potential and then loosely by DFT, which in a few left the potential's cell as it was.", "The states at the Fermi level are averaged over about 0.1 eV.", "A label such as Zn1 counts that element's sites, in the structure's order.", "The formation energy is relative to bcc Ba, hcp Zn, α-Ga and diamond Si.", "Our list of phases has no other structure of this formula, so none was compared."], "structure": {"cell": {"a": 4.454, "c": 10.895}, "sites": [["Ba", "2g", 0, 0.5, 0.2525], ["Zn", "1a", 0, 0, 0], ["Zn", "1b", 0.5, 0.5, 0], ["Zn", "2g", 0, 0.5, 0.6261], ["Ga", "1c", 0.5, 0.5, 0.5], ["Ga", "2g", 0, 0.5, 0.8721], ["Si", "1d", 0, 0, 0.5]], "relaxed_in": "r²SCAN", "before_relaxation": {"source": "a calculated one from the Alexandria database", "space_group": "P-4m2", "cell": {"a": 4.515, "c": 10.933}, "sites": [["Ba", "2g", 0, 0.5, 0.253], ["Zn", "1a", 0, 0, 0], ["Zn", "1b", 0.5, 0.5, 0], ["Zn", "2g", 0, 0.5, 0.6247], ["Ga", "1c", 0.5, 0.5, 0.5], ["Ga", "2g", 0, 0.5, 0.8717], ["Si", "1d", 0, 0, 0.5]]}}, "values": {"formation_energy_eV_per_atom": -0.338, "energy_above_hull_meV_per_atom": 72, "cohesive_energy_eV_per_atom": 2.65, "band_gap_eV": 0.0, "states_at_fermi_level_per_eV_per_atom": 0.44, "unenhanced_sommerfeld_coefficient_mJ_per_K2_per_mol_of_atoms": 1.04, "density_g_per_cm3": 5.94, "volume_Å3_per_atom": 21.61, "magnetic_order": "none", "dimensions_of_bonding": 3, "is_polar": false, "nearest_neighbours_Å": {"Zn–Ga": 2.62, "Zn–Si": 2.62, "Ba–Zn": 3.42}, "neighbours": {"Ba": "8 Zn (4 at 3.42 and 4 at 3.54 Å), 6 Ga (4 at 3.43 and 2 at 3.50 Å) and 2 Si at 3.50 Å", "Zn1 and Zn2": "4 Ga at 2.63 Å, 4 Zn at 3.15 Å and 4 Ba at 3.54 Å [distorted cuboctahedron]", "Zn3": "3 Ga (2 at 2.62 and 1 at 2.68 Å), 2 Si at 2.62 Å and 4 Ba at 3.42 Å", "Ga1": "4 Zn at 2.62 Å, 4 Si at 3.15 Å and 4 Ba at 3.50 Å", "Ga2": "5 Zn (4 at 2.63 and 1 at 2.68 Å) and 4 Ba at 3.43 Å", "Si": "4 Zn at 2.62 Å, 4 Ga at 3.15 Å and 4 Ba at 3.50 Å [distorted cuboctahedron]"}, "lowest_mixture_of_other_formulas": [{"formula": "BaZn13", "space_group": "Fm-3c", "share_of_atoms": 0.413, "formation_energy_eV_per_atom": -0.216, "structure_is_from": "the Materials Project"}, {"formula": "Ba2Ga3Si", "space_group": "Fmmm", "share_of_atoms": 0.297, "formation_energy_eV_per_atom": -0.585, "structure_is_from": "OQMD"}, {"formula": "BaGa4", "space_group": "I4/mmm", "share_of_atoms": 0.19, "formation_energy_eV_per_atom": -0.509, "structure_is_from": "the Materials Project"}, {"formula": "Ba2ZnSi3", "space_group": "Fmmm", "share_of_atoms": 0.101, "formation_energy_eV_per_atom": -0.501, "structure_is_from": "Alexandria"}], "energy_above_that_mixture_meV_per_atom": 72}, "notes_on_the_results": {"notes": ["No lower state came from starting with parallel spins."]}, "run_times": {"relaxation_and_ground_state": ["The learned potential PET-MAD, first guess at the structure, which DFT may not use (10 atoms): 12 s on 4 vCPUs (AMD EPYC).", "r²SCAN single point, 5 runs (10 atoms): from 11 s (144 k-points, light settings) to 19 s (144 k-points, spin-polarised, light settings) on 4 vCPUs (AMD EPYC), summing to 82 s.", "r²SCAN relaxation (10 atoms, 196 k-points, 5 steps): 11 s on 16 vCPUs (AMD EPYC).", "r²SCAN single point with band energies (10 atoms, 196 k-points, bands at 121 k-points): 16 s on 16 vCPUs (AMD EPYC).", "Together these used 13 vCPU-minutes."]}}